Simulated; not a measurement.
{"material": "amorphous Si₅₆Mg₄₄ oxynitride with 21% N", "nominal_atomic_percent": {"Mg": 18.24, "N": 12.29, "O": 46.24, "Si": 23.22}, "how_its_cells_were_made": "The learned potential PET-MAD-S 1.6 cooled 6 melts of about 98 atoms (starting temperature 3700 to 4000 K) at 81 to 88 K/ps, with its pressure corrected to DFT's, to 45% of their starting temperature, and then to 300 K in a few ps. VASP, in r²SCAN+rVV10 without spin, then relaxed each glass's atoms and volume at 0 K. Springs kept the hot anions from pairing. So fast a quench leaves more disorder than a real glass has, and the composition may really crystallise or unmix.", "cell": "Number 3 of 6. One cell's values scatter about the glass's.", "atoms_in_the_cell": {"Mg": 18, "N": 12, "O": 46, "Si": 23}, "structure": {"method": "A learned potential's quench, last relaxed in r²SCAN+rVV10 by our DFT code.", "cubic_cell_side_angstrom": 10.579, "positions_angstrom": {"Mg": [[10.49, 10.34, 5.6], [1.97, 6.31, 10.19], [1.18, 6.66, 5.86], [6.39, 6.81, 6.87], [8.93, 9.83, 8.72], [6.9, 7.58, 9.71], [0.74, 8.09, 3.24], [0.78, 3.23, 5.05], [7.49, 4.52, 9.79], [10.44, 1.38, 0.17], [3.23, 8.44, 8.17], [7.22, 1.41, 6.98], [7.89, 9.14, 4.39], [5.58, 2.34, 3.98], [4.35, 6.04, 1.24], [10.11, 3.94, 2.21], [3.46, 9.07, 0.58], [7.26, 10.08, 0.92]], "N": [[1.49, 9.36, 1.74], [7.22, 2.64, 5.33], [6.3, 9.51, 2.97], [10.0, 6.42, 6.75], [1.59, 3.92, 3.02], [5.58, 5.16, 5.6], [5.74, 0.19, 7.34], [7.57, 8.06, 1.15], [9.32, 4.62, 8.99], [8.01, 3.68, 1.1], [3.15, 9.87, 6.58], [3.89, 4.38, 7.99]], "O": [[2.5, 6.7, 7.46], [0.54, 1.48, 6.22], [1.15, 8.64, 5.15], [1.44, 4.82, 9.0], [9.79, 9.24, 7.0], [4.29, 1.97, 9.19], [4.8, 7.93, 1.38], [6.16, 6.92, 3.47], [3.84, 2.46, 3.31], [3.92, 6.22, 9.92], [3.74, 8.8, 4.15], [10.3, 7.58, 0.88], [4.93, 0.46, 4.73], [0.21, 3.4, 0.46], [6.12, 3.13, 7.54], [3.97, 5.51, 3.26], [7.28, 1.76, 2.94], [8.5, 1.05, 0.76], [4.19, 9.73, 9.51], [3.91, 1.99, 6.53], [6.3, 5.84, 8.75], [7.77, 7.92, 5.95], [3.83, 10.49, 2.24], [9.35, 8.27, 3.23], [2.34, 6.06, 1.47], [8.92, 1.2, 7.85], [1.83, 8.25, 9.96], [9.64, 2.81, 3.8], [5.48, 3.99, 10.1], [7.79, 5.01, 6.8], [3.47, 3.14, 0.87], [0.4, 2.37, 8.82], [6.91, 9.78, 9.59], [10.36, 10.02, 10.19], [9.89, 3.55, 6.67], [6.36, 5.81, 0.97], [5.93, 1.78, 0.77], [8.41, 7.81, 8.52], [1.74, 4.56, 6.22], [8.74, 0.41, 4.73], [8.74, 5.84, 2.27], [5.44, 8.14, 8.06], [6.37, 4.41, 3.15], [1.96, 0.14, 4.12], [1.71, 1.49, 1.84], [1.44, 6.43, 3.92]], "Si": [[4.4, 0.4, 6.37], [6.19, 7.98, 2.2], [2.19, 0.08, 2.5], [5.45, 5.53, 4.0], [2.67, 2.81, 2.31], [2.54, 9.46, 5.11], [8.35, 1.94, 4.25], [5.57, 9.69, 8.62], [9.35, 5.01, 7.33], [0.14, 3.89, 9.51], [4.5, 2.81, 7.79], [2.4, 5.08, 7.57], [0.65, 8.87, 0.34], [8.96, 7.47, 1.87], [4.77, 9.93, 3.51], [10.2, 2.08, 7.39], [2.28, 5.46, 2.98], [7.47, 2.15, 1.35], [4.86, 5.22, 9.12], [7.33, 4.97, 1.92], [6.68, 4.02, 6.17], [9.05, 7.79, 7.01], [4.74, 2.62, 0.02]]}}, "density": {"method": "The volume that VASP's r²SCAN+rVV10 gave after the learned potential's quench.", "known_error": "It was 4% from the measured density (root mean square) in 45 oxide glasses and dense films.", "g_per_cm3": 2.79}, "thermal_conductivity": {"method": "Calculated by the harmonic theory of Allen and Feldman, in r²SCAN+rVV10 without spin, by our plane-wave PAW DFT code. That relaxed the cell's atoms again at its volume, to 0.003 eV/Å, and found its force constants by perturbation theory, at 500 eV and Γ. They were interpolated to 4×4×4 wavevectors, with the long-ranged forces of the Born charges. A mode's diffusivity sums its couplings to the others by the heat flux, and we gave that sum's delta function a Gaussian's standard deviation of 1.5 meV, which is four spacings of the lower half of the modes. The modes have Bose–Einstein statistics, and the structure is frozen at every temperature. Anharmonicity, the long free paths of sound waves, any electrons' heat and a film's interfaces are left out.", "known_error": "It usually reads low, and it failed its check on films. For about 55 bulk oxide glasses at room temperature, it gave a median 0.8 of the measured value, and 0.65 to 1.1 for eight in ten. About a quarter of those were measured as diffusivities, which we multiplied by our own heat capacities. For 19 oxide and nitride films the median was 0.8 too, but that range was 0.5 to 1.6, and it predicted the changes between one laboratory's films no better than assuming none. In–Zn and In–Ga–Zn oxides read 0.45 to 0.75, and no oxide of Hf or Zr could be checked. Other temperatures are nearly unchecked, and the cold values can be much lower still, as Si₃N₄'s was at 100 K.", "at_300_k_w_per_m_k": 1.05, "along_x_y_and_z_at_300_k_w_per_m_k": [0.973, 1.12, 1.05], "by_temperature_w_per_m_k": {"100 K": 0.468, "150 K": 0.696, "200 K": 0.855, "250 K": 0.966, "300 K": 1.05, "400 K": 1.15, "500 K": 1.22, "600 K": 1.26}}, "dielectric_response": {"method": "Perturbation theory in r²SCAN+rVV10 by our DFT code, on a shifted 2×2×2 mesh, with the ions' part from the harmonic modes at Γ. One soft mode can dominate that part in a cell.", "known_error": "These weren't themselves checked against measurements. In 356 oxide cells both constants were a median 2% above those of a method in VASP, whose static constant erred by about 25% against measured oxides. That one was 1.6 to 1.8 times too high for five of nine films with much La or Zr, and only 0.4 to 0.6 of the four highest measured constants, those of Nb₂O₅, SrTa₂O₆, LaLuO₃ and a bismuth borate.", "electronic_dielectric_constant": 2.79, "static_dielectric_constant": 7.33, "mean_born_charges_e": {"Mg": 2.06, "N": -2.05, "O": -1.79, "Si": 3.03}}, "run_times": ["r²SCAN+rVV10 relaxation, perturbation theory with a field and Allen–Feldman sums in our DFT code (99 atoms): 348 s on 16 vCPUs (AMD EPYC)."]}